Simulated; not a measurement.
{"formula": "YAlO3", "space_group": "Pnma", "property": "the elastic constants, and the bulk, shear and Young's moduli", "method": {"name": "small strains, starting from the crystal as relaxed in SCAN", "program": "VASP 6.6.1", "run_in": "SCAN", "as_run": ["VASP strained the relaxed crystal, in SCAN."], "in_general": "The cell is strained slightly along each independent direction, its atoms are relaxed, and the elastic constants are read from the stresses, in the ground state's own method and magnetic order. The moduli are Hill's means for a dense polycrystal at 0 K. They say how a perfect crystal gives at first, and nothing of when it yields or breaks. Our DFT code, VASP or ABINIT gives the forces and stresses, and our own scripts fit the constants to them. Outside our DFT code they also relax the atoms, and they correct VASP's stress for its cutoff."}, "notes": ["VASP strained the relaxed crystal, in SCAN."], "structure": {"cell": {"a": 5.318, "b": 7.363, "c": 5.172}, "sites": [["Y", "4c", 0.0528, 0.25, 0.4883], ["Al", "4a", 0, 0, 0], ["O", "4c", 0.4789, 0.25, 0.5829], ["O", "8d", 0.2063, 0.5437, 0.7059]], "relaxed_in": "SCAN", "starting_structure": "a calculated one from the Materials Project"}, "values": {"bulk_modulus_in_GPa": 212, "shear_modulus_in_GPa": 127, "Young's_modulus_in_GPa": 317}, "notes_on_the_results": {"notes": ["Elastic constants in GPa (atoms relaxed under strains of about 1%, x along a and y in the plane of a and b): C₁₁ = 311, C₁₂ = 139, C₁₃ = 135, C₂₂ = 369, C₂₃ = 149, C₃₃ = 395, C₄₄ = 150, C₅₅ = 108, C₆₆ = 172.", "A polycrystal, by Hill's mean: bulk modulus 212 GPa, shear modulus 127 GPa, Young's modulus 317 GPa, Poisson's ratio 0.25."]}, "run_times": {"this_calculation": ["The learned potential PET-OMat, finite-difference Hessian to precondition DFT's relaxation, 7 runs (20 atoms): 10 to 13 s each on 4 vCPUs (AMD EPYC), summing to 83 s.", "VASP, SCAN relaxation in a fixed cell for the elastic constants, 7 runs (20 atoms, 96 k-points): from 2.3 min (2 steps) to 12 min (3 steps) on 16 vCPUs, summing to 48 min.", "Together these used 13 vCPU-hours."]}}